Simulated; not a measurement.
{"formula": "Cs2Pa2Se5", "space_group": "Cmce", "property": "orbital make-up of the electronic states", "method": {"name": "r²SCAN+rVV10, with Löwdin's projections of the states", "program": "our DFT code", "known_error": "In our tests on 61 crystals, our DFT code and VASP agreed within 0.05 eV on a centre and 1 point on a share nine times in ten, but another choice of orbitals often changes a share by 10 to 60% of itself, and typically moves a centre by 0.1 eV, or by 0.3 for an early metal's d and 0.7 for a metal's p."}, "notes": ["Our DFT code projects the states on free atoms' orbitals, made orthogonal by Löwdin's method, and our own script averages over energy, so counts and shares are approximate.", "A shell's centre is the mean energy of the middle 80% of its filled states, over all its element's atoms, and its marks are the means around their 10% and 90% points. Its count includes its share of the bonds, so a formally empty shell has one too.", "Energies are from the valence-band top, and states are counted down to −12 eV, or −17 for Cs 5p, Pa 6d and Se 4p. A shell may have gaps between its marks, so its centre is a mean and needn't be a level. Weight in a distant band can pull a mark far out, and the centre too.", "In reality the 5f states of Pa are much changed by spin–orbit coupling and by correlation, which are left out, so their figures are only a rough guide.", "The shares of the highest filled and the lowest empty state are means over any states that are degenerate with them. Those within 0.3 eV can differ, since a flatter band nearby can outweigh that state.", "The rest of the states lies in shells that aren't named, such as most elements' outer s, or in no orbital, as between the atoms. Most metals' empty p shells aren't projected on, so their neighbours' counts and shares take in part of that weight.", "The empty d shell of Cs isn't projected on, so the other atoms' shares take in part of that weight.", "The d shell of Pa is wide enough to take in part of the neighbours' states, so its weight in the filled states can be too high.", "These states are calculated without spin–orbit coupling, which would split Cs 5p and Se 4p.", "The remaining notes are on the crystal's structure and ground state.", "Few compounds of Pa have been made, so a missing competing phase is likelier than usual.", "A partly filled 5f shell has several states in r²SCAN, and a calculation can end in one that is up to 0.1 eV per atom above the lowest, with another gap and another ranking of the magnetic orders.", "r²SCAN puts the filled 5f levels of protactinium too high and the empty ones too low, so the real gap may be much wider than r²SCAN's.", "The ground state's band edges weren't searched for again with spin–orbit coupling, so its gap with that may be too wide. The ground state's two gaps alone don't show whether spin–orbit coupling has inverted the bands.", "With spin–orbit coupling a gap in r²SCAN+rVV10 is usually too narrow, unless the bands are inverted, so it needn't be nearer the real one than the gap without.", "r²SCAN+rVV10 can choose the wrong magnetic order, or give one to a crystal that really has none."], "caution": "The crystal's structure or ground state is in some doubt; see the notes after the results.", "values": {"filled_shells": {"Cs 5p": {"electrons_per_atom": 6.0, "centre_eV": -9.56, "lower_mark_eV": -9.9, "upper_mark_eV": -9.3}, "Pa 6d": {"electrons_per_atom": 2.5, "centre_eV": null, "lower_mark_eV": null, "upper_mark_eV": -2.0}, "Pa 5f": {"electrons_per_atom": 1.7, "centre_eV": -1.38, "lower_mark_eV": -3.4, "upper_mark_eV": -0.1}, "Se 4p": {"electrons_per_atom": 4.6, "centre_eV": -3.11, "lower_mark_eV": -4.7, "upper_mark_eV": -1.7}}, "shares_within_0.3_eV_of_the_valence_band_top_percent": {"Pa 5f": 92, "Se 4p": 4, "Pa 6d": 3, "the rest": 1}, "shares_within_0.3_eV_of_the_conduction_band_bottom_percent": {"Pa 5f": 83, "Pa 6d": 10, "Se 4p": 4, "the rest": 3}, "shares_of_the_highest_filled_state_percent": {"Pa 5f": 91, "Se 4p": 5, "Pa 6d": 3, "the rest": 1}, "shares_of_the_lowest_empty_state_percent": {"Pa 5f": 66, "Pa 6d": 27, "Se 4p": 4, "the rest": 4}}, "structure": {"cell": {"a": 17.328, "b": 8.009, "c": 8.019}, "sites": [["Cs", "8d", 0.2088, 0, 0], ["Pa", "8f", 0, 0.1507, 0.3359], ["Se", "4a", 0, 0, 0], ["Se", "16g", 0.1052, 0.1466, 0.6456]], "relaxed_in": "r²SCAN+rVV10", "starting_structure": "a calculated one from the Alexandria database"}, "ground_state": {"method": "r²SCAN+rVV10", "program": "our DFT code", "energy_above_hull_meV_per_atom": 0, "magnetic_order": "antiferromagnetic"}, "notes_on_the_results": {"notes": ["Part of Pa 6d lies far down, among the s bands, which pull its lower mark down to −13.1 eV, and can pull its centre too, which comes out at −4.86 eV, so neither is given as a value.", "The highest energy at which Cs 5p holds most of the states is −9.22 eV, and the next band begins 3.80 eV above that.", "The remaining notes are on the crystal's structure and ground state.", "The ground state's moments on protactinium are the spins alone, without the orbital moments that spin–orbit coupling brings. The real moments on protactinium, and their order, may be quite different, or they may vanish.", "Against the structure on which the magnetic orders were first compared, the lowest one's relaxation shifts atoms by up to 0.08 Å."]}, "run_times": {"this_property": ["Our DFT code, r²SCAN+rVV10 single point with density of states (36 atoms, 48 k-points, 196-point k-mesh for the density of states, spin-polarised): 9.6 min on 16 vCPUs (Intel Xeon)."]}}